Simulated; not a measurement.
{"formula": "NaBaIrF6", "space_group": "P312", "property": "orbital make-up of the electronic states", "method": {"name": "r²SCAN, with Löwdin's projections of the states", "program": "our DFT code", "known_error": "In our tests on 61 crystals, our DFT code and VASP agreed within 0.05 eV on a centre and 1 point on a share nine times in ten, but another choice of orbitals often changes a share by 10 to 60% of itself, and typically moves a centre by 0.1 eV, or by 0.3 for an early metal's d and 0.7 for a metal's p."}, "notes": ["Our DFT code projects the states on free atoms' orbitals, made orthogonal by Löwdin's method, and our own script averages over energy, so counts and shares are approximate.", "A shell's centre is the mean energy of the middle 80% of its filled states, over all its element's atoms, and its marks are the means around their 10% and 90% points. Its count includes its share of the bonds, so a formally empty shell has one too.", "What a shell has below the lowest energy that is counted, as in the 2s bands of N, O and F, is left out, so its count can be short.", "Energies are from the valence-band top, and states are counted down to −12 eV, or −17 for Ba 5p. A shell may have gaps between its marks, so its centre is a mean and needn't be a level. Weight in a distant band can pull a mark far out, and the centre too.", "The shares of the highest filled and the lowest empty state are means over any states that are degenerate with them. Those within 0.3 eV can differ, since a flatter band nearby can outweigh that state.", "The rest of the states lies in shells that aren't named, such as most elements' outer s, or in no orbital, as between the atoms. Most metals' empty p shells aren't projected on, so their neighbours' counts and shares take in part of that weight.", "The empty d shell of Ba is projected on for the shares, and not for the counts.", "The d shell of Ba is wide enough to take in part of the neighbours' states, so its weight in the filled states can be too high.", "These states are calculated without spin–orbit coupling, which would split Ba 5p and Ir 5d.", "The remaining notes are on the crystal's structure and ground state.", "In our tests on compounds of Rh, Ir, Pd, Pt or Au with oxygen or a halogen, the gap in r²SCAN was typically 30 to 50% narrower than HSE06's, which may itself be too wide.", "With spin–orbit coupling a gap in r²SCAN is usually too narrow, so it needn't be nearer the real one than the gap without."], "values": {"filled_shells": {"Ba 5p": {"electrons_per_atom": 5.9, "centre_eV": -11.89, "lower_mark_eV": -11.9, "upper_mark_eV": -10.5}, "Ir 5d": {"electrons_per_atom": 7.0, "centre_eV": -1.73, "lower_mark_eV": -6.5, "upper_mark_eV": 0.0}, "F 2p": {"electrons_per_atom": 5.7, "centre_eV": -4.92, "lower_mark_eV": -6.5, "upper_mark_eV": -3.7}}, "shares_within_0.3_eV_of_the_valence_band_top_percent": {"Ir 5d": 78, "F 2p": 20, "Ba 5d": 1, "the rest": 1}, "shares_within_0.3_eV_of_the_conduction_band_bottom_percent": {"Ir 5d": 67, "F 2p": 23, "Ba 5d": 4, "the rest": 7}, "shares_of_the_highest_filled_state_percent": {"Ir 5d": 77, "F 2p": 23}, "shares_of_the_lowest_empty_state_percent": {"Ir 5d": 66, "F 2p": 19, "Ba 5d": 7, "the rest": 8}}, "structure": {"cell": {"a": 5.61, "c": 5.569}, "sites": [["Na", "1a", 0, 0, 0], ["Ba", "1d", "1/3", "2/3", 0.5], ["Ir", "1e", "2/3", "1/3", 0], ["F", "6l", 0.368, 0.0451, 0.791]], "relaxed_in": "r²SCAN", "starting_structure": "a calculated one from the Alexandria database"}, "ground_state": {"method": "r²SCAN", "program": "our DFT code", "energy_above_hull_meV_per_atom": 51, "magnetic_order": "none"}, "notes_on_the_results": {"notes": ["The highest energy at which Ba 5p holds most of the states is −11.79 eV, and the next band begins 4.90 eV above that."]}, "run_times": {"this_property": ["Our DFT code, r²SCAN single point with density of states, 2 runs (9 atoms, 5×5×5 k-mesh, 1,440-point k-mesh for the density of states): 16 to 19 s each on 16 vCPUs (Intel Xeon).", "Of these, the runs added for the analysis of the shells (methods run: r²SCAN) used 4.3 vCPU-minutes.", "Of these, the runs added for the analysis of the band edges (methods run: r²SCAN) used 5.1 vCPU-minutes.", "A calculation may also rest on runs that weren't added for it."]}}